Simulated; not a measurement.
{"material": "amorphous Si₀.₆Ti₀.₄O₂ on AlGaAs₂", "family": "amorphous insulators on silicon, germanium and other cubic channels", "design": {"channel": "AlGaAs2", "host": "Si", "guest": "Ti", "share": 0.4, "nitrogen": 0}, "what": "one periodic stack of amorphous Si₀.₆Ti₀.₄O₂ and AlGaAs₂(001), with two interfaces", "formula": "Al24Ga24Ti19As40O106Si28", "method": "A stack is periodic, with two abrupt interfaces on AlGaAs₂(001), and has no native oxide, interlayer, hydrogen or fixed charge. Both of the channel's faces end in Al and Ga. The insulator has just enough extra anions to take the electrons of the faces' cut bonds. The channel is an unstrained, ordered cell of eight atoms, and not a random alloy. The insulator was melted and quenched between the faces by the learned potential PET-MAD, with every mass set to 25 u, under restraints that keep the channel whole, its back bonds free of anions, the anions apart and the film unpolarised. Then r²SCAN relaxed it for up to about eight steps at one k-point, with the channel's inner planes held, and lined up the two sides by the potentials at their atoms. The insulator's edges are medians over 6 cells of the glass alone, which PET-MAD quenched and r²SCAN relaxed. They are from PBE0 with 1/ε∞ of exact exchange, in one snapshot of PET-MAD's zero-point and 300 K vibrations. The channel's edges are HSE06's at r²SCAN's lattice, with the valence edge raised as spin–orbit coupling raises r²SCAN's. The code is our DFT code, but for the channel's lattice and spin–orbit shift and the glass's ε∞, which are VASP's.", "check_against_measurements": {"summary": "This method failed its check, against internal photoemission from one group on 12 channels and photoemission from seven groups on silicon. Between channels, a change in the insulator's conduction edge over the channel's valence edge was 0.68 eV off (root mean square), where 0.5 was allowed and predicting no change gives 0.70. A change of insulator was 0.69 eV off for electrons, against 0.64, and 0.87 for holes, against 0.92. Without silica, both were about twice as far off as predicting no change. Against internal photoemission, the conduction edges of insulators other than silica lay 0.5 eV too low on silicon, on average, and 0.5 eV too high on germanium. Barriers for holes were 0.7 eV too high on average, and Al₂O₃'s and HfO₂'s on silicon 0.9 to 2.3 eV too high. Nine of the alloy channels weren't compared, SiGe among them. The channel's gap, which the barrier for electrons subtracts, is unchecked, as are the density, the permittivity and the bonds.", "properties": {}}, "caveats": ["The potential feels no long-range field, and it sets where the ions near the interface end up, and so the interface's dipole. Melting eight pairs again in r²SCAN moved their mean barriers by up to 0.7 eV, and the standard errors leave that out.", "A stack has a gap if r²SCAN gives it over 0.3 eV at its one k-point. The others are averaged in, and the mean is unsound if they are the majority.", "By our own rule, a cell is partly crystallised if its cations' strongest Bragg peak is over half a perfect crystal's. Glassy ones have 0.15 to 0.4 of it, and some lie between.", "The hybrid's gaps of these glasses can miss those of real films by about 2 eV either way. Silica's is 9.9 eV against a measured 8.9 (Afanas'ev and Stesmans, 2000)."], "this_stack": {"electron_barrier_ev": 0.338, "hole_barrier_ev": 4.995, "r2scan_gap_at_one_k_point_ev": 0.316}, "mean_of_all_stacks": {"electron_barrier_ev": null, "hole_barrier_ev": null, "percent_with_a_gap": 40.0}, "partly_crystallised": false, "strongest_bragg_peak_of_the_cations": 0.183, "mean_atom_of_the_channel_faces": {"bonds_to_insulator_anions": 2.188, "bonds_to_insulator_cations": 0.5, "bonds_along_the_face": 0.0, "share_with_under_four_bonds": 0.188}, "largest_force_left_ev_angstrom": 0.051, "quench_ps": 13.8, "structure_from_learned_potential": {"lattice_angstrom": [[11.347, 0.0, 0.0], [0.0, 11.347, 0.0], [0.0, 0.0, 33.816]], "sites_fractional": [["Al", 0.0263, 0.0172, 0.4179], ["Ga", 0.2435, 0.2402, 0.4048], ["Al", 0.9972, 0.4984, 0.4174], ["Ga", 0.1977, 0.7223, 0.417], ["Al", 0.5842, 0.0281, 0.4343], ["Ga", 0.7963, 0.3075, 0.4065], ["Al", 0.4702, 0.5398, 0.4432], ["Ga", 0.7203, 0.6959, 0.4256], ["As", 0.1244, 0.3831, 0.3721], ["As", 0.394, 0.1118, 0.3801], ["As", 0.1143, 0.8726, 0.3748], ["As", 0.3691, 0.6259, 0.3824], ["As", 0.6174, 0.3908, 0.3801], ["As", 0.8737, 0.1221, 0.3795], ["As", 0.6318, 0.872, 0.3846], ["As", 0.866, 0.6184, 0.3757], ["Al", 0.9995, 0.2481, 0.335], ["Ga", 0.2571, 0.0019, 0.3366], ["Al", 0.9896, 0.7442, 0.3351], ["Ga", 0.2562, 0.5054, 0.335], ["Al", 0.5057, 0.2508, 0.3379], ["Ga", 0.747, 0.9955, 0.3373], ["Al", 0.4971, 0.7532, 0.3398], ["Ga", 0.7448, 0.4961, 0.3344], ["As", 0.1246, 0.125, 0.2936], ["As", 0.3754, 0.375, 0.2936], ["As", 0.1246, 0.625, 0.2936], ["As", 0.3754, 0.875, 0.2936], ["As", 0.6246, 0.125, 0.2936], ["As", 0.8754, 0.375, 0.2936], ["As", 0.6246, 0.625, 0.2936], ["As", 0.8754, 0.875, 0.2936], ["Al", 0.0, 0.0, 0.2517], ["Ga", 0.25, 0.25, 0.2517], ["Al", 0.0, 0.5, 0.2517], ["Ga", 0.25, 0.75, 0.2517], ["Al", 0.5, 0.0, 0.2517], ["Ga", 0.75, 0.25, 0.2517], ["Al", 0.5, 0.5, 0.2517], ["Ga", 0.75, 0.75, 0.2517], ["As", 0.1246, 0.375, 0.2097], ["As", 0.3754, 0.125, 0.2097], ["As", 0.1246, 0.875, 0.2097], ["As", 0.3754, 0.625, 0.2097], ["As", 0.6246, 0.375, 0.2097], ["As", 0.8754, 0.125, 0.2097], ["As", 0.6246, 0.875, 0.2097], ["As", 0.8754, 0.625, 0.2097], ["Al", 0.0, 0.25, 0.1678], ["Ga", 0.25, 0.0, 0.1678], ["Al", 0.0, 0.75, 0.1678], ["Ga", 0.25, 0.5, 0.1678], ["Al", 0.5, 0.25, 0.1678], ["Ga", 0.75, 0.0, 0.1678], ["Al", 0.5, 0.75, 0.1678], ["Ga", 0.75, 0.5, 0.1678], ["As", 0.1246, 0.125, 0.1258], ["As", 0.3754, 0.375, 0.1258], ["As", 0.1246, 0.625, 0.1258], ["As", 0.3754, 0.875, 0.1258], ["As", 0.6246, 0.125, 0.1258], ["As", 0.8754, 0.375, 0.1258], ["As", 0.6246, 0.625, 0.1258], ["As", 0.8754, 0.875, 0.1258], ["Al", 0.9987, 0.0013, 0.0854], ["Ga", 0.2436, 0.2566, 0.083], ["Al", 0.9948, 0.5039, 0.0829], ["Ga", 0.2538, 0.7469, 0.0844], ["Al", 0.497, 0.0053, 0.0847], ["Ga", 0.7467, 0.2544, 0.0838], ["Al", 0.5039, 0.4986, 0.0845], ["Ga", 0.7488, 0.7479, 0.0851], ["As", 0.1147, 0.3794, 0.0372], ["As", 0.3801, 0.1406, 0.0428], ["As", 0.1178, 0.8672, 0.0436], ["As", 0.3956, 0.6405, 0.0445], ["As", 0.6125, 0.3663, 0.0411], ["As", 0.895, 0.1443, 0.045], ["As", 0.6153, 0.8718, 0.0456], ["As", 0.8809, 0.6384, 0.0427], ["Al", 0.0227, 0.2431, 0.9828], ["Ga", 0.2328, 0.0164, 0.0133], ["Al", 0.0006, 0.7908, 0.9876], ["Ga", 0.2725, 0.5036, 0.0109], ["Al", 0.45, 0.2731, 0.9865], ["Ga", 0.77, 0.9956, 0.0207], ["Al", 0.5258, 0.7471, 0.9876], ["Ga", 0.7456, 0.505, 0.0117], ["O", 0.8491, 0.8073, 0.6015], ["O", 0.3025, 0.7379, 0.8132], ["O", 0.4986, 0.002, 0.9255], ["O", 0.435, 0.2169, 0.5103], ["Si", 0.9628, 0.7386, 0.6185], ["Si", 0.1149, 0.2691, 0.8165], ["Si", 0.6286, 0.9826, 0.5205], ["Ti", 0.9864, 0.0034, 0.8101], ["O", 0.0162, 0.4743, 0.6509], ["O", 0.8865, 0.2226, 0.9588], ["O", 0.1117, 0.0467, 0.6169], ["O", 0.3008, 0.2276, 0.7215], ["O", 0.9883, 0.556, 0.7268], ["O", 0.1254, 0.1239, 0.9861], ["O", 0.6755, 0.2743, 0.5872], ["Si", 0.1771, 0.0966, 0.6557], ["O", 0.4403, 0.4343, 0.8206], ["Ti", 0.0888, 0.5075, 0.7651], ["O", 0.8011, 0.684, 0.5391], ["O", 0.3313, 0.871, 0.8952], ["O", 0.8263, 0.9959, 0.8071], ["Si", 0.3374, 0.1901, 0.7662], ["O", 0.2579, 0.5833, 0.7519], ["O", 0.5324, 0.9755, 0.7013], ["Ti", 0.0491, 0.8676, 0.5067], ["O", 0.3285, 0.5563, 0.4716], ["O", 0.1177, 0.29, 0.9389], ["O", 0.9307, 0.0443, 0.9136], ["Ti", 0.2985, 0.7399, 0.8671], ["O", 0.2701, 0.0614, 0.5024], ["O", 0.4587, 0.6945, 0.7587], ["O", 0.6806, 0.8826, 0.5501], ["O", 0.9507, 0.6955, 0.6649], ["O", 0.1401, 0.7116, 0.8777], ["Ti", 0.9739, 0.3669, 0.523], ["O", 0.7226, 0.1592, 0.9019], ["O", 0.4856, 0.9898, 0.5251], ["Si", 0.7123, 0.2439, 0.5414], ["O", 0.3216, 0.0484, 0.7665], ["O", 0.6043, 0.7048, 0.6999], ["O", 0.0314, 0.1535, 0.8188], ["O", 0.1693, 0.0676, 0.8966], ["O", 0.0336, 0.9005, 0.8519], ["O", 0.8643, 0.8638, 0.9855], ["Si", 0.597, 0.2801, 0.6265], ["Ti", 0.6461, 0.8608, 0.7075], ["Ti", 0.1792, 0.6305, 0.4936], ["O", 0.0645, 0.2322, 0.5091], ["O", 0.0108, 0.6462, 0.9689], ["Si", 0.1518, 0.9211, 0.596], ["O", 0.7359, 0.521, 0.9578], ["Ti", 0.5399, 0.3852, 0.7822], ["O", 0.0735, 0.6103, 0.8055], ["Si", 0.2254, 0.3103, 0.6934], ["O", 0.3188, 0.0973, 0.6488], ["O", 0.7447, 0.0198, 0.9591], ["O", 0.4653, 0.3898, 0.4627], ["Ti", 0.45, 0.4456, 0.6387], ["O", 0.2473, 0.5871, 0.9587], ["O", 0.3755, 0.6285, 0.8918], ["O", 0.3056, 0.4106, 0.6704], ["Si", 0.7861, 0.8603, 0.7974], ["Si", 0.5926, 0.0253, 0.6592], ["Si", 0.8846, 0.6423, 0.5025], ["O", 0.196, 0.7799, 0.4718], ["Si", 0.3869, 0.0922, 0.5271], ["O", 0.4084, 0.8222, 0.9689], ["O", 0.6864, 0.1054, 0.5352], ["O", 0.1414, 0.4598, 0.5013], ["O", 0.0533, 0.3706, 0.7893], ["O", 0.4679, 0.2434, 0.7722], ["Si", 0.3203, 0.71, 0.7672], ["O", 0.649, 0.9574, 0.4742], ["O", 0.0735, 0.4981, 0.9086], ["Ti", 0.3807, 0.515, 0.9324], ["Si", 0.3862, 0.9211, 0.9367], ["O", 0.2823, 0.9958, 0.9596], ["O", 0.9165, 0.7957, 0.7967], ["O", 0.5803, 0.2258, 0.9635], ["O", 0.1003, 0.5985, 0.4383], ["O", 0.5213, 0.6124, 0.9584], ["O", 0.3619, 0.2086, 0.9469], ["Ti", 0.2223, 0.1466, 0.94], ["O", 0.9908, 0.6211, 0.5931], ["O", 0.132, 0.9162, 0.5489], ["O", 0.2627, 0.8106, 0.7401], ["O", 0.638, 0.3187, 0.5088], ["O", 0.1256, 0.1335, 0.4228], ["O", 0.1392, 0.2328, 0.6667], ["O", 0.1924, 0.5006, 0.6012], ["O", 0.8393, 0.7032, 0.4628], ["Ti", 0.5648, 0.1486, 0.9185], ["Ti", 0.211, 0.9608, 0.7403], ["O", 0.5475, 0.461, 0.9088], ["Ti", 0.532, 0.3743, 0.8609], ["O", 0.4097, 0.5744, 0.6936], ["O", 0.6056, 0.4079, 0.6506], ["O", 0.292, 0.9072, 0.6059], ["Si", 0.5191, 0.6167, 0.7236], ["O", 0.6744, 0.6464, 0.8938], ["O", 0.6195, 0.166, 0.6553], ["O", 0.3883, 0.4174, 0.981], ["O", 0.6529, 0.7949, 0.9624], ["O", 0.0785, 0.8204, 0.618], ["Ti", 0.0577, 0.9558, 0.9037], ["O", 0.9083, 0.3826, 0.4347], ["O", 0.9055, 0.8894, 0.5298], ["O", 0.5951, 0.622, 0.4476], ["O", 0.8925, 0.6743, 0.8657], ["O", 0.7159, 0.857, 0.7565], ["Si", 0.2691, 0.5328, 0.7024], ["O", 0.6443, 0.3616, 0.8225], ["O", 0.7167, 0.7985, 0.8347], ["O", 0.1706, 0.6158, 0.6819], ["O", 0.2447, 0.2433, 0.7984], ["O", 0.0799, 0.9642, 0.7699], ["O", 0.1546, 0.0145, 0.6941], ["Si", 0.7663, 0.7389, 0.8751], ["O", 0.2547, 0.6402, 0.5431], ["Si", 0.6303, 0.5643, 0.9305], ["O", 0.903, 0.5024, 0.5048], ["O", 0.2497, 0.272, 0.461], ["O", 0.1251, 0.3183, 0.861], ["O", 0.847, 0.276, 0.5337], ["Si", 0.2985, 0.5318, 0.5706], ["O", 0.005, 0.3953, 0.5746], ["Ti", 0.1501, 0.1422, 0.4787], ["O", 0.3582, 0.1072, 0.5736], ["O", 0.4965, 0.2312, 0.8771], ["Si", 0.3739, 0.0239, 0.6116], ["Si", 0.0506, 0.4953, 0.6039], ["Si", 0.806, 0.8177, 0.5552], ["O", 0.5747, 0.1752, 0.4489], ["O", 0.7089, 0.9387, 0.6645], ["O", 0.5703, 0.4982, 0.7438], ["Si", 0.5325, 0.2738, 0.4803], ["O", 0.1765, 0.4182, 0.7217], ["O", 0.8012, 0.8418, 0.9068], ["Ti", 0.2924, 0.4049, 0.4919], ["Ti", 0.0105, 0.7266, 0.8352], ["Si", 0.1504, 0.3807, 0.9024], ["O", 0.021, 0.6979, 0.5104], ["O", 0.4549, 0.3002, 0.6168], ["Si", 0.7617, 0.8734, 0.9514], ["O", 0.5086, 0.9908, 0.6222], ["O", 0.0743, 0.8425, 0.942], ["O", 0.4117, 0.55, 0.6009], ["O", 0.2914, 0.4101, 0.9047], ["Ti", 0.1133, 0.6382, 0.9307], ["Si", 0.8247, 0.1234, 0.9325], ["O", 0.0401, 0.99, 0.4698], ["O", 0.3359, 0.4191, 0.5435], ["Si", 0.0276, 0.5853, 0.6812]]}, "structure_after_r2scan": {"lattice_angstrom": [[11.347, 0.0, 0.0], [0.0, 11.347, 0.0], [0.0, 0.0, 33.816]], "sites_fractional": [["Al", 0.0234, 0.0172, 0.4157], ["Ga", 0.245, 0.2375, 0.4041], ["Al", 0.9969, 0.493, 0.4155], ["Ga", 0.1949, 0.7204, 0.4154], ["Al", 0.5834, 0.0341, 0.4305], ["Ga", 0.7898, 0.3052, 0.4063], ["Al", 0.4689, 0.5352, 0.4404], ["Ga", 0.7189, 0.6919, 0.4235], ["As", 0.1264, 0.3791, 0.3714], ["As", 0.397, 0.1099, 0.3806], ["As", 0.1136, 0.8719, 0.374], ["As", 0.3667, 0.6271, 0.3817], ["As", 0.6161, 0.3921, 0.3789], ["As", 0.8692, 0.1218, 0.379], ["As", 0.633, 0.8705, 0.3839], ["As", 0.8661, 0.617, 0.3749], ["Al", 0.9977, 0.2461, 0.3348], ["Ga", 0.2571, 0.0005, 0.3366], ["Al", 0.989, 0.7434, 0.3344], ["Ga", 0.2557, 0.5053, 0.3345], ["Al", 0.5058, 0.2508, 0.3375], ["Ga", 0.7457, 0.9932, 0.3365], ["Al", 0.4976, 0.7533, 0.3395], ["Ga", 0.7444, 0.4957, 0.3337], ["As", 0.1246, 0.125, 0.2936], ["As", 0.3754, 0.375, 0.2936], ["As", 0.1246, 0.625, 0.2936], ["As", 0.3754, 0.875, 0.2936], ["As", 0.6246, 0.125, 0.2936], ["As", 0.8754, 0.375, 0.2936], ["As", 0.6246, 0.625, 0.2936], ["As", 0.8754, 0.875, 0.2936], ["Al", 0.0, 0.0, 0.2517], ["Ga", 0.25, 0.25, 0.2517], ["Al", 0.0, 0.5, 0.2517], ["Ga", 0.25, 0.75, 0.2517], ["Al", 0.5, 0.0, 0.2517], ["Ga", 0.75, 0.25, 0.2517], ["Al", 0.5, 0.5, 0.2517], ["Ga", 0.75, 0.75, 0.2517], ["As", 0.1246, 0.375, 0.2097], ["As", 0.3754, 0.125, 0.2097], ["As", 0.1246, 0.875, 0.2097], ["As", 0.3754, 0.625, 0.2097], ["As", 0.6246, 0.375, 0.2097], ["As", 0.8754, 0.125, 0.2097], ["As", 0.6246, 0.875, 0.2097], ["As", 0.8754, 0.625, 0.2097], ["Al", 0.0, 0.25, 0.1678], ["Ga", 0.25, 0.0, 0.1678], ["Al", 0.0, 0.75, 0.1678], ["Ga", 0.25, 0.5, 0.1678], ["Al", 0.5, 0.25, 0.1678], ["Ga", 0.75, 0.0, 0.1678], ["Al", 0.5, 0.75, 0.1678], ["Ga", 0.75, 0.5, 0.1678], ["As", 0.1246, 0.125, 0.1258], ["As", 0.3754, 0.375, 0.1258], ["As", 0.1246, 0.625, 0.1258], ["As", 0.3754, 0.875, 0.1258], ["As", 0.6246, 0.125, 0.1258], ["As", 0.8754, 0.375, 0.1258], ["As", 0.6246, 0.625, 0.1258], ["As", 0.8754, 0.875, 0.1258], ["Al", 0.9996, 0.0006, 0.0845], ["Ga", 0.2448, 0.2546, 0.0832], ["Al", 0.995, 0.5033, 0.0827], ["Ga", 0.2532, 0.7485, 0.0845], ["Al", 0.4966, 0.0053, 0.0844], ["Ga", 0.7472, 0.253, 0.0837], ["Al", 0.5036, 0.4993, 0.0842], ["Ga", 0.7496, 0.748, 0.0852], ["As", 0.1124, 0.3757, 0.0362], ["As", 0.3798, 0.1396, 0.0412], ["As", 0.1164, 0.864, 0.0415], ["As", 0.3964, 0.6432, 0.0434], ["As", 0.6112, 0.3652, 0.0395], ["As", 0.8952, 0.145, 0.0428], ["As", 0.6162, 0.8716, 0.0441], ["As", 0.8802, 0.6374, 0.0407], ["Al", 0.0239, 0.244, 0.9806], ["Ga", 0.2325, 0.0146, 0.0118], ["Al", 0.9944, 0.7786, 0.9873], ["Ga", 0.2684, 0.504, 0.0129], ["Al", 0.4515, 0.2735, 0.9856], ["Ga", 0.7723, 0.9941, 0.019], ["Al", 0.5262, 0.7508, 0.9869], ["Ga", 0.7453, 0.5022, 0.0093], ["O", 0.8548, 0.8063, 0.5975], ["O", 0.3046, 0.7349, 0.8115], ["O", 0.501, 0.0053, 0.9242], ["O", 0.4417, 0.2001, 0.5042], ["Si", 0.966, 0.736, 0.6156], ["Si", 0.1107, 0.2722, 0.816], ["Si", 0.6242, 0.9769, 0.5184], ["Ti", 0.976, 0.0179, 0.8111], ["O", 0.0136, 0.4719, 0.6495], ["O", 0.8924, 0.2201, 0.9541], ["O", 0.1125, 0.0441, 0.6126], ["O", 0.2967, 0.2238, 0.7179], ["O", 0.9888, 0.5572, 0.725], ["O", 0.1248, 0.1234, 0.9832], ["O", 0.6739, 0.271, 0.587], ["Si", 0.1748, 0.0951, 0.652], ["O", 0.3831, 0.426, 0.8191], ["Ti", 0.0887, 0.5115, 0.7639], ["O", 0.7992, 0.6757, 0.5377], ["O", 0.3355, 0.8783, 0.8918], ["O", 0.818, 0.997, 0.8067], ["Si", 0.3289, 0.1832, 0.763], ["O", 0.2551, 0.5834, 0.7492], ["O", 0.5256, 0.9718, 0.6996], ["Ti", 0.0527, 0.858, 0.5027], ["O", 0.3257, 0.5501, 0.4689], ["O", 0.1253, 0.2963, 0.9365], ["O", 0.93, 0.036, 0.9105], ["Ti", 0.2967, 0.7453, 0.8656], ["O", 0.2684, 0.0543, 0.5008], ["O", 0.4381, 0.7228, 0.7491], ["O", 0.6823, 0.8763, 0.5464], ["O", 0.9497, 0.6945, 0.6619], ["O", 0.1368, 0.7259, 0.8756], ["Ti", 0.9684, 0.3565, 0.5227], ["O", 0.7245, 0.1559, 0.8988], ["O", 0.4812, 0.9748, 0.5243], ["Si", 0.7071, 0.238, 0.5411], ["O", 0.3146, 0.0407, 0.7611], ["O", 0.6029, 0.6997, 0.6987], ["O", 0.0144, 0.1679, 0.822], ["O", 0.1652, 0.0616, 0.8955], ["O", 0.0304, 0.9056, 0.8482], ["O", 0.8642, 0.8615, 0.983], ["Si", 0.5964, 0.2778, 0.6264], ["Ti", 0.6389, 0.8576, 0.7071], ["Ti", 0.1743, 0.6206, 0.4919], ["O", 0.0619, 0.2267, 0.507], ["O", 0.0031, 0.6378, 0.9637], ["Si", 0.1532, 0.9171, 0.5927], ["O", 0.7341, 0.5153, 0.955], ["Ti", 0.5019, 0.3939, 0.7864], ["O", 0.0769, 0.6208, 0.8021], ["Si", 0.2213, 0.3087, 0.6907], ["O", 0.3166, 0.0952, 0.6454], ["O", 0.7464, 0.0192, 0.9567], ["O", 0.4653, 0.386, 0.4611], ["Ti", 0.4488, 0.4435, 0.6375], ["O", 0.2439, 0.5895, 0.9596], ["O", 0.3642, 0.6328, 0.8921], ["O", 0.303, 0.4087, 0.6682], ["Si", 0.7824, 0.8605, 0.7965], ["Si", 0.589, 0.023, 0.6585], ["Si", 0.8825, 0.6318, 0.5015], ["O", 0.1859, 0.7763, 0.4707], ["Si", 0.3884, 0.0827, 0.5242], ["O", 0.4096, 0.818, 0.9644], ["O", 0.6746, 0.101, 0.5353], ["O", 0.1393, 0.4547, 0.4992], ["O", 0.0525, 0.378, 0.7898], ["O", 0.4549, 0.2421, 0.7718], ["Si", 0.3041, 0.7161, 0.7649], ["O", 0.6428, 0.9632, 0.4716], ["O", 0.0935, 0.5052, 0.9023], ["Ti", 0.3821, 0.5262, 0.9369], ["Si", 0.3884, 0.9229, 0.9345], ["O", 0.2834, 0.9948, 0.9576], ["O", 0.9111, 0.7953, 0.794], ["O", 0.5794, 0.2327, 0.9593], ["O", 0.1001, 0.5942, 0.4362], ["O", 0.5229, 0.6133, 0.9571], ["O", 0.3589, 0.2105, 0.9469], ["Ti", 0.2218, 0.1459, 0.9387], ["O", 0.994, 0.6168, 0.5909], ["O", 0.1301, 0.9086, 0.546], ["O", 0.2202, 0.8085, 0.7424], ["O", 0.6351, 0.3169, 0.5091], ["O", 0.1253, 0.1315, 0.4214], ["O", 0.1373, 0.2318, 0.6628], ["O", 0.1905, 0.4888, 0.5989], ["O", 0.8381, 0.6894, 0.4612], ["Ti", 0.5669, 0.1514, 0.9154], ["Ti", 0.1903, 0.9643, 0.7386], ["O", 0.5376, 0.4631, 0.9079], ["Ti", 0.4677, 0.3793, 0.8652], ["O", 0.4046, 0.5746, 0.6904], ["O", 0.6046, 0.4065, 0.6494], ["O", 0.2942, 0.9063, 0.6017], ["Si", 0.5057, 0.6238, 0.7224], ["O", 0.6721, 0.6429, 0.8914], ["O", 0.6179, 0.1634, 0.6553], ["O", 0.3854, 0.4189, 0.9801], ["O", 0.6514, 0.7948, 0.96], ["O", 0.0832, 0.816, 0.6159], ["Ti", 0.0589, 0.9473, 0.9023], ["O", 0.9058, 0.3794, 0.4326], ["O", 0.9047, 0.8785, 0.524], ["O", 0.5921, 0.6201, 0.4452], ["O", 0.8911, 0.6744, 0.8627], ["O", 0.7097, 0.8584, 0.7556], ["Si", 0.2653, 0.531, 0.6998], ["O", 0.5928, 0.3848, 0.8288], ["O", 0.7126, 0.7968, 0.8332], ["O", 0.1686, 0.614, 0.6784], ["O", 0.2265, 0.2277, 0.7928], ["O", 0.0598, 0.9919, 0.7673], ["O", 0.148, 0.0125, 0.69], ["Si", 0.7641, 0.7361, 0.8734], ["O", 0.253, 0.6311, 0.5411], ["Si", 0.6289, 0.5606, 0.9282], ["O", 0.8987, 0.4911, 0.5043], ["O", 0.2502, 0.2664, 0.4604], ["O", 0.147, 0.3176, 0.8591], ["O", 0.8435, 0.2625, 0.5327], ["Si", 0.296, 0.5226, 0.5684], ["O", 0.9994, 0.3877, 0.5743], ["Ti", 0.1484, 0.1352, 0.4773], ["O", 0.3635, 0.1082, 0.5706], ["O", 0.4806, 0.2284, 0.8762], ["Si", 0.3746, 0.0234, 0.6085], ["Si", 0.0485, 0.489, 0.6024], ["Si", 0.8079, 0.8118, 0.5514], ["O", 0.5919, 0.184, 0.4445], ["O", 0.7039, 0.9349, 0.6645], ["O", 0.5406, 0.5115, 0.7489], ["Si", 0.5375, 0.2714, 0.4776], ["O", 0.1746, 0.4167, 0.7195], ["O", 0.7992, 0.8391, 0.9048], ["Ti", 0.2918, 0.3999, 0.4896], ["Ti", 0.0082, 0.7324, 0.8328], ["Si", 0.1667, 0.3845, 0.9003], ["O", 0.0192, 0.6857, 0.5089], ["O", 0.4542, 0.2972, 0.6165], ["Si", 0.7611, 0.8726, 0.9495], ["O", 0.5086, 0.99, 0.6204], ["O", 0.0744, 0.8338, 0.9416], ["O", 0.4096, 0.5433, 0.5987], ["O", 0.3107, 0.4104, 0.9015], ["Ti", 0.1145, 0.6442, 0.9289], ["Si", 0.8268, 0.1194, 0.9295], ["O", 0.041, 0.9856, 0.4674], ["O", 0.3348, 0.4099, 0.5414], ["Si", 0.0254, 0.5848, 0.6791]]}, "definitions": "The barrier for holes is the channel's valence edge less the insulator's, and that for electrons is the insulator's conduction edge less the channel's. By our own rule, the glass's valence edge passes over one filled level for every 20 anions, which in oxides usually puts it 0.2 to 0.7 eV under the highest, and with nitrogen can put it further. Its conduction edge passes over up to as many empty levels that are spread over fewer than ten atoms.", "notes_on_the_results": {"why_null": "Most of this design's stacks have no gap, so charge can cross their interfaces and pin the line-up. The mean barriers are left null, as are those of each stack with no gap."}, "run_times": ["r²SCAN and HSE06 on the channel's crystal in our DFT code (8 atoms): 41 s on 16 vCPUs (AMD EPYC).", "melt, quench and vibrations of the glass with PET-MAD, 6 runs (111 atoms): 844 to 1,694 s each on 4 vCPUs (AMD EPYC, Intel Xeon).", "r²SCAN relaxation of the glass in our DFT code, 6 runs (111 atoms): 128 to 650 s each on 16 vCPUs (AMD EPYC).", "levels of the glass in our DFT code, once with HSE06 and twice with dielectric-dependent PBE0, 6 runs (111 atoms): 292 to 588 s each on 16 vCPUs (AMD EPYC, Intel Xeon).", "melt and quench of the insulator on the channel with PET-MAD, 10 runs (241 atoms): 1,156 to 1,489 s each on 16 vCPUs (AMD EPYC).", "r²SCAN relaxation of the stack in our DFT code, 10 runs (241 atoms): 225 to 850 s each on 16 vCPUs (Intel Xeon)."]}